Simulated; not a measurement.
{"material": "amorphous SiO₂/largely crystalline HfO₂ with an oxide layer of 75% Ti and 25% Pr", "family": "dipole layers between amorphous silica and largely crystalline hafnia", "design": {"dopant": "Ti", "codopant": "Pr", "share": 25}, "added_cations_1e14_per_cm2": {"Pr": 1.81, "Ti": 5.44}, "method": "Learned potentials made this structure. NEP89 quenched the two films, and PET-MAD relaxed them, and then, with every mass set to 25 u, melted the middle of the stack at 5000 K, held it at 3200 K for 4.5 ps, cooled it to 1400 K in 9 ps and then to 100 K, and relaxed it. r²SCAN in our DFT code at 500 eV (PAW, Γ point, dipole correction) then relaxed it for up to 12 steps, towards 0.12 eV/Å. Atoms tagged 0 stayed where the potentials put them, and those tagged 2 moved as one body. The undoped stacks' and crystalline oxides' values were calculated beforehand in our DFT code, with the same PAW files. A threshold shift is the vacuum step of a blank, which is the same stack with a layer of HfO₂, less this stack's. The learned potential is poor for open 4f shells, so it melted La in place of Pr, and only the DFT relaxation tells the two apart. There Pr is trivalent, with its 4f electrons held in the core, so their levels are left out of the gap.", "check_against_measurements": "This method missed its check: for six elements, differences between mean shifts were 0.32 V off, where 0.25 was allowed and predicting no change gives 0.44. That supports a large change's direction, and not its size. The other quantities are unchecked. No measured shift was compared for Pr. Measured with Ti alone, in other stacks: about +0.25 V for 1 nm of its oxide (Maeng et al., Applied Physics Letters 96, 082905, 2010).", "limits": "There is no silicon channel, gate metal or fixed charge, and the layer was put at the interface by hand. The potentials have no explicit long-range electrostatics. PET-MAD's energies favour large dipoles more than r²SCAN's do, so it probably exaggerates differences between layers. The slab's free faces can set its gap. The melt's height is fixed by an assumed volume for each oxide, which the added thickness mostly repeats.", "note": "This is one small glass. Its step scatters from glass to glass by 0.6 to 1.2 V, depending on the layer, so only the mean of many is a prediction. A state's shares are as our DFT code divides it among the atoms, and another division would give other shares.", "caution": "Some of these results are doubtful; see the notes after them.", "zero_of_the_shifts": "The blank only adds HfO₂ to HfO₂, which should shift nothing, yet its vacuum step lies 0.26 ± 0.05 V from that of the stack with no layer, for an unknown cause. So the zero of these shifts is unsure by about that much, and those from the blank were mostly more negative than the measured ones. This layer's mean shift is negative from the blank and positive from the stack with no layer, so the calculation doesn't show which way it moves a threshold.", "threshold_shift_of_all_cells_V": {"mean": -0.144, "standard_error": 0.068, "cells": 127, "mean_from_the_stack_with_no_layer": 0.122}, "r2SCAN": {"vacuum_step_hafnia_less_silica_eV": -1.224, "slab_gap_eV": 3.177, "highest_filled_state_shares": {"O": 0.95, "Si": 0.0, "Hf": 0.05, "Ti": 0.0, "Pr": 0.0}, "lowest_empty_state_shares": {"O": 0.19, "Si": 0.0, "Hf": 0.02, "Ti": 0.78, "Pr": 0.0}, "threshold_shift_V": 0.122, "largest_force_left_eV_per_angstrom": 0.087, "dopants": {"Pr": {"effective_coordination_number": 6.44, "oxygen_bond_angstrom": 2.463, "share_of_its_oxygens_on_Si": 0.15, "share_of_its_oxygens_on_Hf": 0.69}, "Ti": {"effective_coordination_number": 4.34, "oxygen_bond_angstrom": 1.861, "share_of_its_oxygens_on_Si": 0.58, "share_of_its_oxygens_on_Hf": 0.38}}, "Si_O_Si_bridges": 40, "oxygens_on_one_Si": 16, "O_O_bonds": 0}, "structure_from_the_learned_potentials": {"cell_angstrom": [10.5, 10.5, 29.0], "elements": "O Si O Si O O Si Si O Si O Si O O O O Si O O O O Si Si O O O Si O O O O O Si O O O O Si O O O O Si O O Si Si Si O O O Si O O Si O O O O O O Si Si O O O O O Si Si Si Si O O O O O Hf O Hf O Hf O O O O Hf O O O Hf O O O Hf Hf O O O O O Hf O O O Hf O O O O O Hf Hf Hf Hf Hf Hf O O Hf O O O O Hf Hf O Hf O O Hf O Hf O O O O Hf Hf Hf O O O O O Ti Ti O O O O Pr Ti Pr O O O O O Ti O Ti O Ti O O O", "tags": "11000111100000111010100001100110101010001001010000001100100111111111110012121112111122121221121111122122122212211212212221221212222211112212121111111111111111111111111", "positions_angstrom": [[1.422, 3.231, 15.159], [6.996, 2.113, 11.248], [5.775, 4.204, 5.58], [0.482, 7.724, 6.223], [7.397, 4.171, 7.59], [2.599, 3.696, 10.041], [5.665, 9.335, 11.218], [6.171, 9.772, 14.417], [6.818, 3.452, 12.138], [7.151, 4.893, 6.143], [1.87, 5.605, 8.458], [2.647, 4.184, 8.469], [4.549, 8.046, 6.481], [10.038, 4.964, 7.454], [6.97, 2.511, 9.682], [5.513, 5.24, 10.724], [5.151, 6.631, 9.978], [0.224, 9.252, 5.679], [8.047, 7.642, 9.572], [6.677, 8.81, 7.594], [5.738, 1.17, 11.686], [1.114, 0.074, 6.131], [10.056, 5.0, 5.823], [2.691, 8.866, 8.384], [0.391, 0.531, 7.499], [1.488, 9.019, 13.357], [2.054, 3.189, 11.5], [0.072, 7.45, 7.799], [1.223, 1.496, 5.35], [10.244, 5.904, 9.979], [0.105, 0.148, 11.989], [8.544, 4.627, 5.319], [3.021, 8.605, 9.955], [0.797, 4.043, 5.343], [2.042, 4.32, 12.673], [3.434, 2.932, 5.634], [6.806, 9.922, 10.13], [5.918, 7.465, 7.112], [4.088, 4.281, 7.733], [10.306, 6.548, 5.341], [1.993, 0.305, 20.024], [8.363, 1.619, 7.684], [0.286, 5.98, 8.479], [0.501, 2.682, 11.49], [2.669, 10.062, 6.185], [6.563, 5.031, 11.958], [9.507, 0.617, 8.307], [7.537, 9.067, 8.94], [5.611, 6.534, 8.404], [2.092, 7.518, 6.171], [8.942, 9.605, 8.412], [4.738, 3.371, 6.537], [8.463, 1.616, 11.773], [9.929, 1.237, 9.699], [7.131, 2.637, 8.074], [1.788, 3.089, 7.596], [5.878, 7.735, 10.913], [5.706, 2.26, 7.307], [6.842, 6.506, 6.175], [3.574, 0.11, 13.923], [3.057, 2.011, 11.996], [9.999, 1.438, 11.269], [2.286, 9.817, 14.522], [3.586, 7.073, 10.061], [6.981, 8.197, 17.65], [5.802, 9.34, 12.855], [4.151, 9.6, 10.622], [1.632, 8.82, 10.73], [1.723, 4.567, 14.251], [0.662, 9.139, 11.988], [1.808, 2.898, 5.959], [3.081, 8.616, 6.819], [2.615, 8.614, 15.554], [2.006, 9.104, 23.677], [3.159, 5.358, 14.724], [5.506, 9.102, 23.673], [2.015, 5.589, 19.899], [0.202, 7.099, 19.548], [8.942, 8.093, 19.477], [3.757, 2.705, 23.239], [9.101, 4.412, 16.246], [3.745, 1.769, 19.538], [7.568, 8.939, 14.736], [9.06, 2.846, 19.745], [3.759, 4.174, 21.848], [7.258, 4.173, 21.857], [5.53, 4.264, 18.27], [2.015, 6.661, 23.622], [9.043, 0.353, 19.836], [0.256, 4.177, 21.861], [7.256, 2.7, 23.244], [5.456, 9.199, 15.808], [5.549, 0.283, 19.948], [9.006, 6.66, 23.629], [3.817, 6.979, 19.607], [0.294, 1.736, 19.553], [2.063, 8.129, 19.869], [1.739, 5.852, 16.733], [0.525, 8.38, 17.895], [2.01, 3.853, 23.669], [7.26, 1.448, 21.658], [5.446, 9.629, 18.159], [3.764, 6.702, 21.663], [0.249, 1.451, 21.663], [8.938, 5.585, 20.078], [5.509, 5.292, 22.145], [0.254, 9.423, 21.863], [7.259, 6.701, 21.667], [1.388, 0.409, 15.319], [3.755, 9.422, 21.857], [9.004, 3.852, 23.677], [8.906, 4.322, 18.382], [2.048, 4.404, 18.26], [3.758, 7.954, 23.25], [2.085, 9.565, 18.399], [0.256, 7.956, 23.257], [9.006, 5.292, 22.153], [1.992, 2.859, 19.818], [5.508, 1.408, 23.609], [7.256, 7.953, 23.253], [3.755, 1.448, 21.657], [7.308, 2.993, 17.919], [7.258, 9.42, 21.859], [5.508, 6.658, 23.623], [3.37, 6.939, 16.255], [0.255, 2.704, 23.247], [5.521, 8.153, 19.677], [5.507, 0.036, 22.14], [0.258, 6.703, 21.671], [9.004, 9.104, 23.681], [2.005, 0.04, 22.146], [5.504, 3.85, 23.67], [7.26, 6.975, 19.558], [9.421, 1.406, 15.964], [5.711, 4.038, 16.168], [0.669, 0.584, 17.85], [2.005, 1.412, 23.614], [9.005, 0.04, 22.147], [7.303, 1.577, 19.496], [2.009, 5.293, 22.147], [5.536, 2.806, 19.701], [9.002, 1.41, 23.62], [4.637, 3.082, 13.937], [5.459, 5.561, 20.013], [3.701, 8.263, 17.897], [9.03, 6.91, 10.864], [4.944, 4.733, 14.664], [0.486, 5.601, 14.448], [8.831, 7.144, 16.037], [9.912, 8.115, 11.896], [6.189, 0.889, 14.424], [9.112, 9.603, 17.51], [4.44, 1.497, 13.061], [7.42, 2.496, 15.579], [7.221, 5.55, 18.13], [3.752, 0.344, 18.045], [5.344, 6.581, 15.677], [7.031, 0.393, 17.809], [6.009, 5.48, 13.406], [6.928, 7.616, 15.908], [7.977, 5.768, 11.75], [0.613, 1.826, 16.192], [3.937, 5.717, 17.971], [10.161, 5.874, 16.094], [0.417, 3.121, 17.828], [3.677, 3.215, 18.004], [10.37, 5.727, 18.091]]}, "structure_after_r2SCAN": {"cell_angstrom": [10.5, 10.5, 29.0], "elements": "O Si O Si O O Si Si O Si O Si O O O O Si O O O O Si Si O O O Si O O O O O Si O O O O Si O O O O Si O O Si Si Si O O O Si O O Si O O O O O O Si Si O O O O O Si Si Si Si O O O O O Hf O Hf O Hf O O O O Hf O O O Hf O O O Hf Hf O O O O O Hf O O O Hf O O O O O Hf Hf Hf Hf Hf Hf O O Hf O O O O Hf Hf O Hf O O Hf O Hf O O O O Hf Hf Hf O O O O O Ti Ti O O O O Pr Ti Pr O O O O O Ti O Ti O Ti O O O", "tags": "11000111100000111010100001100110101010001001010000001100100111111111110012121112111122121221121111122122122212211212212221221212222211112212121111111111111111111111111", "positions_angstrom": [[1.277, 3.624, 15.003], [6.976, 2.177, 11.235], [5.775, 4.204, 5.58], [0.482, 7.724, 6.223], [7.397, 4.171, 7.59], [2.544, 3.68, 10.006], [5.618, 9.306, 11.151], [6.025, 10.11, 14.275], [6.988, 3.505, 12.202], [7.151, 4.893, 6.143], [1.87, 5.605, 8.458], [2.647, 4.184, 8.469], [4.549, 8.046, 6.481], [10.038, 4.964, 7.454], [7.025, 2.61, 9.684], [5.585, 5.212, 10.706], [5.158, 6.601, 9.974], [0.224, 9.252, 5.679], [8.047, 7.658, 9.594], [6.677, 8.81, 7.594], [5.589, 1.427, 11.554], [1.114, 0.074, 6.131], [10.056, 5.0, 5.823], [2.691, 8.866, 8.384], [0.391, 0.531, 7.499], [1.594, 9.091, 13.268], [1.882, 3.242, 11.427], [0.072, 7.45, 7.799], [1.223, 1.496, 5.35], [10.279, 5.913, 9.988], [0.134, 0.179, 11.932], [8.544, 4.627, 5.319], [2.994, 8.55, 9.938], [0.797, 4.043, 5.343], [1.888, 4.482, 12.458], [3.434, 2.932, 5.634], [6.746, 9.923, 10.091], [5.918, 7.465, 7.112], [4.088, 4.281, 7.733], [10.306, 6.548, 5.341], [1.728, 0.544, 19.563], [8.363, 1.619, 7.684], [0.286, 5.98, 8.479], [0.313, 2.772, 11.474], [2.669, 10.062, 6.185], [6.662, 5.071, 11.924], [9.507, 0.617, 8.307], [7.537, 9.067, 8.94], [5.611, 6.534, 8.404], [2.092, 7.518, 6.171], [8.942, 9.605, 8.412], [4.738, 3.371, 6.537], [8.375, 1.501, 11.744], [9.916, 1.248, 9.688], [7.131, 2.637, 8.074], [1.788, 3.089, 7.596], [5.861, 7.705, 10.937], [5.706, 2.26, 7.307], [6.842, 6.506, 6.175], [3.521, 0.338, 13.888], [2.803, 2.02, 11.935], [9.93, 1.44, 11.257], [2.132, 10.165, 14.377], [3.589, 7.026, 10.064], [6.758, 8.41, 17.304], [5.767, 9.526, 12.744], [4.111, 9.563, 10.579], [1.588, 8.751, 10.679], [1.54, 4.875, 13.99], [0.677, 9.166, 11.95], [1.808, 2.898, 5.959], [3.081, 8.616, 6.819], [2.256, 9.174, 15.666], [1.758, 9.341, 23.244], [2.949, 5.73, 14.368], [5.258, 9.338, 23.24], [1.775, 5.811, 19.453], [-0.053, 7.368, 19.112], [8.687, 8.339, 19.078], [3.509, 2.941, 22.806], [8.892, 4.678, 15.795], [3.486, 1.997, 19.11], [7.457, 9.416, 14.722], [8.799, 3.091, 19.345], [3.511, 4.411, 21.415], [7.01, 4.409, 21.424], [5.292, 4.492, 17.885], [1.767, 6.898, 23.189], [8.831, 0.598, 19.374], [0.008, 4.414, 21.428], [7.008, 2.936, 22.811], [5.2, 9.416, 15.512], [5.284, 0.529, 19.563], [8.758, 6.897, 23.196], [3.577, 7.199, 19.198], [0.042, 1.961, 19.128], [1.82, 8.358, 19.409], [1.487, 6.229, 16.334], [0.224, 8.645, 17.498], [1.762, 4.089, 23.236], [7.012, 1.684, 21.225], [5.211, 9.864, 17.835], [3.516, 6.939, 21.23], [0.0, 1.688, 21.23], [8.693, 5.813, 19.643], [5.261, 5.528, 21.712], [0.006, 9.659, 21.43], [7.011, 6.937, 21.234], [1.083, 0.832, 14.757], [3.507, 9.659, 21.424], [8.756, 4.088, 23.244], [8.663, 4.549, 17.965], [1.803, 4.636, 17.819], [3.51, 8.19, 22.817], [1.848, 9.774, 17.897], [0.008, 8.192, 22.824], [8.758, 5.529, 21.72], [1.735, 3.11, 19.37], [5.259, 1.645, 23.176], [7.008, 8.189, 22.82], [3.507, 1.684, 21.224], [7.079, 3.235, 17.463], [7.01, 9.656, 21.426], [5.26, 6.895, 23.19], [3.129, 7.282, 15.914], [0.007, 2.941, 22.814], [5.303, 8.37, 19.333], [5.259, 0.273, 21.707], [0.01, 6.94, 21.238], [8.756, 9.34, 23.248], [1.757, 0.276, 21.713], [5.256, 4.087, 23.237], [7.032, 7.204, 19.146], [9.123, 1.719, 15.573], [5.419, 4.278, 15.81], [0.445, 0.853, 17.356], [1.756, 1.649, 23.181], [8.756, 0.276, 21.714], [7.068, 1.827, 19.066], [1.761, 5.53, 21.714], [5.304, 3.026, 19.278], [8.754, 1.646, 23.187], [4.462, 3.428, 13.534], [5.2, 5.775, 19.582], [3.541, 8.489, 17.574], [9.099, 6.958, 10.858], [4.73, 5.055, 14.37], [0.268, 5.882, 14.05], [8.555, 7.37, 15.616], [9.901, 8.177, 11.937], [6.008, 1.215, 14.215], [8.827, 9.901, 17.056], [4.304, 1.729, 12.912], [7.274, 3.011, 15.026], [6.975, 5.787, 17.691], [3.534, 0.582, 17.637], [5.082, 6.875, 15.312], [6.79, 0.589, 17.47], [6.137, 5.611, 13.343], [6.711, 7.864, 15.595], [8.074, 5.782, 11.71], [0.317, 2.115, 15.827], [3.678, 5.965, 17.511], [9.934, 6.165, 15.696], [0.106, 3.385, 17.458], [3.437, 3.464, 17.604], [10.104, 5.984, 17.651]]}, "notes_on_the_results": {"known_limit": "Where our DFT code holds a lanthanide's 4f shell in the core, it uses pslibrary's PAW files with an added f projector. That projector was set by agreement with VASP, so a repeat in VASP isn't wholly independent. "}, "run_times": ["melt and quench of 2 cells with the learned potential PET-MAD, 64 runs (167 atoms): 2,218 to 6,392 s each on 4 vCPUs (AMD EPYC, Intel Xeon).", "r²SCAN relaxation in our DFT code, 128 runs (167 atoms): 130 to 1,013 s each on 16 vCPUs (AMD EPYC, Intel Xeon).", "HSE06 single point in our DFT code, 4 runs (167 atoms): 500 to 757 s each on 16 vCPUs (AMD EPYC)."]}